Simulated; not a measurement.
{"formula": "YOF", "space_group": "R-3m", "property": "point defect", "of": {"defect": "Mn on Y's site"}, "method": {"name": "HSE06 supercell at one k-point, with the atoms held where r²SCAN left them after a search in PBEsol, and corrected for its size", "program": "VASP 6.6.1, with our DFT code for the band gap and the permittivities, and pydefect 0.10.1 for the correction", "known_error": "Twelve levels of V to Ni in five semiconductors, none an oxide or halide, lay 0.2 eV too near the valence band on average and up to 0.75."}, "notes": ["Charges from +4 to −2 were calculated, in a supercell of 66 atoms whose images lie 10.0 Å apart. There, at one k-point, VASP relaxed 39 defect structures with PBEsol, and then, with r²SCAN, the best at each charge that the defect held. A relaxation stops, often at its first step in the second functional, once it is predicted to gain under 4 meV more in the first or 8 meV in the second, and that gain is counted. One that runs out of steps may have up to 50 meV left. The size correction (after Kumagai and Oba) uses a static permittivity of 11.7 to 12.5 by axis.", "The remaining notes are on the crystal's structure and ground state.", "The gap in r²SCAN is typically 20 to 30% too narrow, by our tests."], "caution": "Some of these results are doubtful; see the notes after them.", "structure": {"cell": {"a": 3.797, "c": 18.904}, "sites": [["Y", "6c", 0, 0, 0.2415], ["O", "6c", 0, 0, 0.1213], ["F", "6c", 0, 0, 0.3695]], "relaxed_in": "r²SCAN", "starting_structure": "a measured one from the Crystallography Open Database"}, "values": {"host_band_gap_eV": 6.64, "stable_charges": [2, 1, 0, -1, -2], "transition_levels": [{"charges": "+2/+1", "above_valence_band_eV": 1.35, "below_conduction_band_eV": 5.29}, {"charges": "+1/0", "above_valence_band_eV": 1.65, "below_conduction_band_eV": 4.99}, {"charges": "0/-1", "above_valence_band_eV": 2.45, "below_conduction_band_eV": 4.19}, {"charges": "-1/-2", "above_valence_band_eV": 6.48, "below_conduction_band_eV": 0.16}]}, "ground_state": {"method": "r²SCAN", "program": "our DFT code", "energy_above_hull_meV_per_atom": 0, "magnetic_order": "none"}, "notes_on_the_results": {"notes": ["VASP then ran HSE06 on seven of the defect's structures and on the perfect cell, with the atoms held. Those are the states that were stable in r²SCAN or might become so, and the hybrid hasn't tested any other charge. The valence-band top is the perfect cell's highest level, moved by r²SCAN's step from its k-point to the true top, and the gap of 6.6 eV is HSE06's by our DFT code.", "As the Fermi level rises through the gap, the defect's charge goes from +2 to +1, then 0, then −1, then −2. (+2/+1) lies 1.35 eV above the valence-band top and 5.29 eV below the conduction-band bottom. (+1/0) lies 1.65 eV above the valence-band top and 4.99 eV below the conduction-band bottom. (0/−1) lies 2.45 eV above the valence-band top and 4.19 eV below the conduction-band bottom. (−1/−2) lies 6.48 eV above the valence-band top and 0.16 eV below the conduction-band bottom.", "Counting from the valence-band top, the study from r²SCAN's energies, in the same gap, has (+3/+2) at 0.13 eV; (+2/+1) at 1.79 eV; (+1/0) at 2.15 eV; (0/−1) at 2.82 eV; (−1/−2) at 6.32 eV.", "At a charge of +2, with two unpaired electrons and 97% of the atoms' spin on one Mn, it has 4 O at 1.69 to 1.77 Å, where Y had 4 O at 2.26 Å and 4 F at 2.43 Å, and lies 0.7 Å off the site. At a charge of +1, with three unpaired electrons and 94% of the atoms' spin on one Mn, it has 4 O at 1.79 to 1.84 Å, where Y had 4 O at 2.26 Å and 4 F at 2.43 Å, and lies 0.6 Å off the site. At a charge of 0, with four unpaired electrons and 94% of the atoms' spin on one Mn, it has 4 O at 1.81 to 2.03 Å, where Y had 4 O at 2.26 Å and 4 F at 2.43 Å, and lies 0.5 Å off the site. At a charge of −1, with five unpaired electrons and 96% of the atoms' spin on one Mn, it has 4 O at 2.15 Å, where Y had 4 O at 2.26 Å and 4 F at 2.43 Å. At a charge of −2, with four unpaired electrons and 93% of the atoms' spin on one Mn, it has 3 O at 1.99 to 2.12 Å and 1 F at 2.41 Å, where Y had 4 O at 2.26 Å and 4 F at 2.43 Å, and lies 0.8 Å off the site.", "Where Mn has a partly filled d or f shell, its levels are less sure, since its structures and spins are r²SCAN's, and a hybrid too can misplace such a shell. So near the conduction-band bottom, and at so high a charge, (−1/−2) may not lie in the gap at all, given the error of the correction for the cell's size.", "Places off the site weren't searched at a charge of +4, and so small an ion may lie lower at one. Only the nearest neighbours are listed, so longer bonds may be left out.", "In the study in r²SCAN, the last electron at a charge of −2 is bound hardly more deeply, if at all, than one that traps itself in the perfect crystal, which gains perhaps 0.65 eV with its self-interaction avoided. So it may belong or pass to the host, and that charge may not be stable. HSE06 often makes so wide a gap too narrow, by a few tenths of an eV or, in the widest, by over 2 eV, so levels may lie further from one edge or both than is given, and one just inside the true gap may be missed."]}, "run_times": {"this_property": ["Our DFT code, r²SCAN single point (6 atoms, 108 k-points): 2 s on 4 vCPUs (Intel Xeon 6975P-C).", "Our DFT code, HSE06 single point with band energies (6 atoms, 64 k-points, bands at 2 k-points): 9 s on 16 vCPUs (AMD EPYC).", "Our DFT code, r²SCAN single point with band energies (6 atoms, 256 k-points, bands at 4 k-points): 3 s on 4 vCPUs (AMD EPYC).", "Our DFT code, r²SCAN DFPT Γ-point phonons, permittivity and Born charges with their ground state (6 atoms, 108 k-points): 44 s on 4 vCPUs (AMD EPYC).", "pydefect, finite-size charge corrections, 44 runs: 2 to 4 s each on 4 vCPUs, summing to 1.7 min.", "Its runs, timed or not, include those on the perfect crystal, and the semilocal search for the defect's structures."]}}